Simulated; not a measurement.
{"formula": "IrN2", "space_group": "P2_1/c", "property": "Mössbauer parameters", "of": {"nucleus": "193Ir"}, "method": {"name": "r²SCAN", "program": "dft", "known_error": "These runs use's own PAW data, which differ from the ground state's."}, "notes": ["Spin–orbit coupling is left out, which can move the gradients at and beside Ir. In our tests it moved some heavy elements' by next to nothing, and Bi's in Bi₂Se₃ by over half."], "caution": "The crystal's structure or ground state is in some doubt; see the notes after the results.", "values": {"sites": {"Ir": {"isomer_shift_mm_per_s": -0.48, "quadrupole_splitting_mm_per_s": -4.58, "Vzz_1e21_V_per_m2": -27.8, "asymmetry": 0.66, "Vzz_axis": "towards a neighbouring N"}}}, "structure": {"cell": {"a": 4.837, "b": 4.899, "c": 4.877, "beta": 108.02}, "sites": [["Ir", "4e", 0.2327, 0.0004, 0.2203], ["N", "4e", 0.185, 0.0977, 0.7999], ["N", "4e", 0.3249, 0.5869, 0.1585]], "relaxed_in": "r²SCAN", "starting_structure": "a calculated one from the Open Quantum Materials Database"}, "ground_state": {"method": "r²SCAN", "program": "dft", "energy_above_hull_meV_per_atom": 323, "magnetic_order": "none"}, "notes_on_the_results": {"notes": ["The parameters are for atoms at rest. Velocities are for the γ ray of 73 keV. The splitting has the sign of eQVzz, for the ground level's tabulated quadrupole moment Q of +751 mb (Stone, IAEA, INDC(NDS)-0833, 2021).", "By Löwdin's projections in the DFT code, Ir's d orbitals hold 7.35 electrons, and dxy + dx²−y² − (dxz + dyz)/2 − dz² is −0.38, with z along the axis of Vzz. These counts move charge from anions to cations, so they compare only between sites with like neighbours, and to about 0.03 electron. A positive imbalance makes Vzz more positive, but uneven p orbitals, which aren't counted, often outweigh it.", "The isomer shift is against Ir metal, from the density at the nucleus by a straight line that is fitted to the measured shifts of 7 sites. So few sites make the known error itself unsure, and five of them are complex ions, which we calculated in salts of our own choice.", "The remaining notes are on the crystal's structure and ground state.", "Learned potentials relaxed some other structures of this formula and put them higher, and DFT didn't calculate them, so one may still be lower.", "At its size, the gap in r²SCAN is typically 20 to 40% too narrow, by our tests, and can be under half the real one."]}, "run_times": {"this_property": ["r²SCAN single point with electric field gradients (12 atoms, 352 k-points): 18 s on 4 vCPUs (Intel Xeon).", "r²SCAN single point (12 atoms, 352 k-points): 11 s on 4 vCPUs (AMD EPYC).", "Together these used 1.9 vCPU-minutes."]}}